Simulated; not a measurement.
{"formula": "GdTaO4", "space_group": "P2/c", "property": "altermagnetism and spin splitting", "method": {"name": "r²SCAN", "program": "dft", "known_error": "Its classing of a given order agreed with a second analysis for all 137 antiferromagnets in our tests, so it is as sure as the calculated order and structure."}, "notes": ["These values belong to the calculated collinear order, which may well not be the real one, and another order would have others.", "The values leave out spin–orbit coupling.", "The remaining notes are on the crystal's structure and ground state.", "In a wide-gap oxide of Ti, V, Nb, Ta, Mo or W, the gap in r²SCAN is typically 0 to 15% below the measured edge of absorption, by our tests.", "r²SCAN can choose the wrong magnetic order, or give one to a crystal that really has none."], "structure": {"cell": {"a": 5.167, "b": 5.514, "c": 5.356, "beta": 96.68}, "sites": [["Gd", "2e", 0, 0.2342, 0.25], ["Ta", "2f", 0.5, 0.6914, 0.25], ["O", "4g", 0.2534, 0.0876, 0.604], ["O", "4g", 0.2713, 0.437, 0.9921]], "relaxed_in": "r²SCAN", "starting_structure": "a calculated one from the Materials Project"}, "values": {"is_altermagnet": false, "largest_spin_moment_within_a_sphere_μB": 6.87}, "ground_state": {"method": "r²SCAN", "program": "dft", "energy_above_hull_meV_per_atom": 0, "magnetic_order": "antiferromagnetic"}, "notes_on_the_results": {"notes": ["In the calculated order, spins are opposed in all of the Gd–Gd pairs at 3.72 Å and in all at 3.97 Å. The real crystal's pattern can be another.", "It isn't an altermagnet, since an inversion takes one spin's atoms to the other's, which makes the two spins' bands the same at every k-point. None of the orders that were searched is one."]}}